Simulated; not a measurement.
{"formula": "IrCu2Zn", "space_group": "P4/mmm", "property": "orbital make-up of the electronic states", "method": {"name": "r²SCAN, with Löwdin's projections of the states", "program": "our DFT code", "known_error": "In our tests on 61 crystals, our DFT code and VASP agreed within 0.05 eV on a centre and 1 point on a share nine times in ten, but another choice of orbitals often changes a share by 10 to 60% of itself, and typically moves a centre by 0.1 eV, or by 0.3 for an early metal's d and 0.7 for a metal's p."}, "notes": ["Our DFT code projects the states on free atoms' orbitals, made orthogonal by Löwdin's method, and our own script averages over energy, so counts and shares are approximate.", "A shell's centre is the mean energy of the middle 80% of its filled states, over all its element's atoms, and its marks are the means around their 10% and 90% points. Its count includes its share of the bonds, so a formally empty shell has one too.", "In our tests against measurement (in arXiv:1505.05245 and arXiv:2007.11150), r²SCAN put the d states of Zn and Cd 1.6 to 3.2 eV too high.", "Energies are from the Fermi level, and states are counted down to −12 eV, or −17 for Zn 3d. A shell may have gaps between its marks, so its centre is a mean and needn't be a level. Weight in a distant band can pull a mark far out, and the centre too.", "Densities of states are of both spins, and are converged to about 5%, except beside narrow peaks and in dips. Those at the Fermi level are averaged over about 0.1 eV, so beside a steep edge they take in its tail.", "The rest of the states lies in shells that aren't named, such as most elements' outer s, or in no orbital, as between the atoms. Most metals' empty p shells aren't projected on, so their neighbours' counts and shares take in part of that weight.", "These states are calculated without spin–orbit coupling, which would split Ir 5d."], "structure": {"cell": {"a": 3.657, "c": 3.771}, "sites": [["Ir", "1a", 0, 0, 0], ["Cu", "2e", 0, 0.5, 0.5], ["Zn", "1c", 0.5, 0.5, 0]], "relaxed_in": "r²SCAN", "starting_structure": "a calculated one from the Alexandria database"}, "values": {"filled_shells": {"Ir 5d": {"electrons_per_atom": 8.5, "centre_eV": -2.52, "lower_mark_eV": -5.3, "upper_mark_eV": -0.6}, "Cu 3d": {"electrons_per_atom": 9.7, "centre_eV": -2.81, "lower_mark_eV": -4.3, "upper_mark_eV": -1.3}, "Zn 3d": {"electrons_per_atom": 10.0, "centre_eV": -7.28, "lower_mark_eV": -7.6, "upper_mark_eV": -6.3}}, "states_at_the_fermi_level_per_eV_per_atom": 0.47, "mean_states_per_eV_per_atom_in_ranges_from_the_fermi_level": {"−1.5 to 0 eV": 1.12, "−0.3 to 0 eV": 0.54, "0 to 0.3 eV": 0.4, "0 to 1.5 eV": 0.26}, "shares_at_the_fermi_level_percent": {"Ir 5d": 55, "Cu 3d": 21, "Zn 3d": 1, "the rest": 24}, "states_at_the_fermi_level_per_eV_per_atom_of_its_element": {"Ir 5d": 1.03, "Cu 3d": 0.19, "Zn 3d": 0.013}}, "ground_state": {"method": "r²SCAN", "program": "our DFT code", "energy_above_hull_meV_per_atom": 16, "magnetic_order": "none"}, "notes_on_the_results": {"notes": ["Within 1.5 eV of the Fermi level the density of states, per eV and atom and averaged over about 0.1 eV, is highest (2.45) at −1.45 eV. It stays above half of that from −1.73 to −0.93 eV, which reaches beyond those 1.5 eV. Within 1.5 eV of the Fermi level it is lowest (0.20) at +0.85 eV."]}, "run_times": {"this_property": ["Our DFT code, r²SCAN single point with density of states (4 atoms, 10×10×10 k-mesh, 5,508-point k-mesh for the density of states): 24 s on 4 vCPUs (AMD EPYC)."]}}